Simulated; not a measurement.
{"formula": "Ca2Au9Zn2Sn", "space_group": "C222", "property": "Bader charges", "method": {"name": "r²SCAN, with Bader's analysis of the density", "program": "our DFT code", "known_error": "In our tests on over 100 crystals, our DFT code's and VASP's mean charges of an element differed by 0.01 e in the median, and by about 0.3 e at most, in perchlorates, where our DFT code's match a calculation with all the electrons."}, "notes": ["Sites are numbered by element in the order of the structure's list, and are given only where an element's atoms differ by 0.05 e or more.", "A Bader charge is not an oxidation state: in a salt it's usually smaller, and in an alloy it also counts how the atoms share the space.", "Our own script averages the atoms' charges, and gives any maximum of the density on a bond between two like atoms of a non-metal or metalloid to those atoms.", "Electrons between the atoms, as in an electride, count as an atom's unless the density has a maximum there.", "The values leave out spin–orbit coupling."], "values": {"mean_charges_e": {"Ca": 1.48, "Au": -0.53, "Zn": 0.56, "Sn": 0.69}, "charges_of_unlike_sites_e": {"Au1": -0.27, "Au2": -0.63, "Au3": -0.49, "Au4": -0.56, "Zn1": 0.62, "Zn2": 0.49}, "mean_basin_volumes_Å3": {"Ca": 13.3, "Au": 22.2, "Zn": 12.8, "Sn": 17.5}}, "structure": {"cell": {"a": 5.371, "b": 10.027, "c": 10.016}, "sites": [["Ca", "4k", 0.25, 0.25, 0.243], ["Au", "2a", 0, 0, 0], ["Au", "4k", 0.25, 0.25, 0.5478], ["Au", "4k", 0.25, 0.25, 0.9443], ["Au", "8l", 0.2492, 0.0519, 0.7499], ["Zn", "2b", 0, 0.5, 0], ["Zn", "2d", 0, 0, 0.5], ["Sn", "2c", 0.5, 0, 0.5]], "relaxed_in": "r²SCAN", "starting_structure": "a calculated one, made by putting other elements into a structure from the Materials Project or the Crystallography Open Database and relaxing it with the learned potential PET-OMat"}, "ground_state": {"method": "r²SCAN", "program": "our DFT code", "energy_above_hull_meV_per_atom": 33, "magnetic_order": "none"}, "run_times": {"this_property": ["Our DFT code, r²SCAN single point with Bader charges (14 atoms, 320 k-points): 26 s on 16 vCPUs (AMD EPYC)."]}}